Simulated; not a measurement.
{"formula": "Fe(SeO3)F", "space_group": "P2_1/c", "property": "surface energy and band edges", "of": {"face": "(1 0 0)", "termination": "O, with FeO at 0.12 Å beneath it as cut"}, "method": {"name": "r²SCAN+U (U = 2.5 eV on Fe) on a slab, with HSE06 for the band edges that are marked so", "program": "dft", "known_error": "Magnets with a gap are untested, and on ten faces of other crystals ionisation energies were on average 0.8 eV too low in r²SCAN and 0.4 eV off in HSE06, and up to 1.7 and 1.1 too low. No slab in those tests had a U."}, "notes": ["The slab was started in the crystal's magnetic order, and no other was tried at the face.", "The band edges are the crystal's own, and leave out the face's states in the gap.", "The moments are sizes, for each element's outermost atoms, however deep those lie. Each is within a sphere whose radius is about 0.4 of its atom's shortest bond, so a change in that bond at the face changes the value by that alone.", "The cut breaks 6.2 Fe–F (2.02 Å) and 6.2 Fe–O (2.01 Å) bonds per nm², for the two new faces together.", "With a U, the d or f electrons at a face may have several states, and no other was sought.", "The slab is bare and stoichiometric. A learned potential (PET-OMat) chose its cut and starting positions, from which r²SCAN+U relaxed it, with its middle held. A reconstruction may have been missed.", "The remaining notes are on the crystal's structure and ground state.", "In our tests on oxides, the gap in r²SCAN with a U missed measured ones by 0.5 eV on average, and was about as often too wide as too narrow.", "r²SCAN+U can choose the wrong magnetic order, or give one to a crystal that really has none."], "values": {"surface_energy_J_per_m2": 0.76, "ionisation_energy_eV": 7.76, "electron_affinity_eV": 5.0, "ionisation_energy_hse06_eV": 8.46, "electron_affinity_hse06_eV": 4.71, "gap_at_face_eV": 2.51, "filled_surface_states_above_valence_top_eV": 0.25, "tensile_surface_stress_averaged_over_directions_N_per_m": 0.9, "outer_atoms_move_out_from_slab_middle_A": {"O": 0.04}, "moment_within_spheres_of_topmost_atoms_μB": {"Fe": 3.76}, "their_moment_within_spheres_in_the_crystal_μB": {"Fe": 4.0}}, "structure": {"cell": {"a": 5.009, "b": 5.191, "c": 12.386, "beta": 105.5}, "sites": [["Fe", "4e", 0.1179, 0.2456, 0.0727], ["Se", "4e", 0.3184, 0.1437, 0.335], ["O", "4e", 0.0897, 0.0774, 0.21], ["O", "4e", 0.1127, 0.0612, 0.4243], ["O", "4e", 0.4823, 0.1255, 0.6522], ["F", "4e", 0.2371, 0.5644, 0.5075]], "relaxed_in": "r²SCAN+U (U = 2.5 eV on Fe)", "starting_structure": "a measured one from the Crystallography Open Database", "slab": {"atoms": 144, "thickness_A": 29.0, "surface_cell": {"a": 5.19, "b": 12.39, "gamma": 90.0}}}, "ground_state": {"method": "r²SCAN+U", "program": "dft", "energy_above_hull_meV_per_atom": 0, "magnetic_order": "antiferromagnetic"}, "notes_on_the_results": {"notes": ["Another cut of this face gives 0.7 J/m²."]}, "run_times": {"this_property": ["The learned potential PET-OMat, first guess at the structure, which DFT may not use (48 atoms): 15 s on 4 vCPUs (AMD EPYC).", "The learned potential PET-OMat, screening and relaxations of candidate slabs, 4 runs: from 3.1 min (at most 96 atoms, 1 face) to 21 min (at most 200 atoms, 8 faces) on 16 vCPUs, summing to 39 min.", "r²SCAN+U relaxation in a fixed cell, 8 runs (spin-polarised, cell with vacuum): from 62 s (48 atoms, 8 k-points, 6 steps) to 6.2 min (144 atoms, 4 k-points, 8 steps) on 16 vCPUs (AMD EPYC), summing to 29 min.", "r²SCAN+U single point, 15 runs (spin-polarised): from 16 s (48 atoms, 20 k-points) to 3.3 min (144 atoms, 8 k-points, cell with vacuum) on 16 vCPUs (AMD EPYC), summing to 18 min.", "r²SCAN+U single point with band energies, 5 runs (spin-polarised): from 13 s (48 atoms, 12 k-points, bands at 1 k-point) to 8.2 min (144 atoms, 8 k-points, bands at 18 k-points, cell with vacuum) on 16 vCPUs (AMD EPYC), summing to 28 min.", "HSE06 single point with band energies (48 atoms, 12 k-points, bands at 3 k-points, spin-polarised): 74 s on 32 vCPUs (AMD EPYC).", "HSE06 single point, 4 runs (spin-polarised, cell with vacuum): from 3.0 min (96 atoms, 2 k-points) to 5.3 min (96 atoms, 3 k-points) on 16 vCPUs (AMD EPYC), summing to 16 min.", "Together these used 35 vCPU-hours.", "These runs were for 4 cuts of its faces together."]}}